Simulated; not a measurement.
{"formula": "ZnGeO3", "space_group": "R3c", "property": "point defect", "of": {"defect": "Al on Ge's site"}, "method": {"name": "r²SCAN supercell at one k-point, searched from several starting structures in PBEsol, relaxed in VASP, given its energies by single points in our DFT code, corrected for its size, and set against HSE06's band edges", "program": "VASP 6.6.1 for the supercells' structures, with our DFT code for their energies, our DFT code for the band edges and the permittivity, and pydefect 0.10.1 for the correction", "known_error": "Twenty-four acceptors' levels were 0.26 eV from measured ones on average, and mostly too deep, and localised holes were up to 0.8 eV too deep; formation energies were 0.5 eV off for Schottky and Frenkel pairs, nearly all in halides, and a like calculation of neutral oxygen vacancies was 0.8 eV off. All those tests but the oxygen vacancies' had VASP's energies for the supercells, and not our DFT code's. The cells weren't relaxed again in our DFT code, which would usually change the energies only slightly."}, "notes": ["Charges from +1 to −1 were calculated, in a supercell of 80 atoms whose images lie 10.0 Å apart. There, at one mean-value k-point, away from Γ, VASP relaxed ten defect structures with PBEsol, and then, with r²SCAN, the best at each charge that the defect held. A relaxation stops, often at its first step in the second functional, once it is predicted to gain under 4 meV more in the first or 8 meV in the second, and that gain is counted. One that runs out of steps may have up to 50 meV left. The size correction (after Kumagai and Oba) uses a static permittivity of 14 to 26 by axis.", "This Al has no valence electron left to give once the defect's charge is −1, so at +1 the further holes are on the host's atoms. Only the nearest neighbours are listed, so longer bonds may be left out. HSE06 often makes so wide a gap too narrow, by a few tenths of an eV or, in the widest, by over 2 eV, so levels may lie further from one edge or both than is given, and one just inside the true gap may be missed. The edges' error also passes into the formation energies of charged states, and of those with a shallow or localised carrier.", "The remaining notes are on the crystal's structure and ground state.", "The gap of an oxide of Zn, Cd, In or tetravalent Sn in r²SCAN is often half the real one."], "caution": "Some of these results are doubtful; see the notes after them.", "structure": {"cell": {"a": 5.016, "c": 13.051}, "sites": [["Zn", "6a", 0, 0, 0], ["Ge", "6a", 0, 0, 0.2238], ["O", "18b", 0.0542, 0.345, 0.2967]], "relaxed_in": "r²SCAN", "starting_structure": "a calculated one from the Open Quantum Materials Database"}, "values": {"host_band_gap_eV": 3.68, "stable_charges": null, "transition_levels": [{"charges": "+1/0", "above_valence_band_eV": null, "below_conduction_band_eV": null}, {"charges": "0/-1", "above_valence_band_eV": null, "below_conduction_band_eV": null}], "formation_energy_with_fermi_level_at_valence_band_top_eV": {"+1": null, "0": 1.8, "-1": 2.5}, "formation_energy_with_fermi_level_in_mid_gap_eV": 0.67, "growth_for_these_energies": {"favours_the_defect": "most", "chemical_potentials_from_elements_at_0_K_eV": {"Al": -6.78, "Ge": -3.25}, "in_equilibrium_with": ["the phases into which the crystal would decompose, in its place", "O₂ gas at 1000 K and 1 bar", "solid GeO₂ from the Materials Project", "solid Zn₂GeO₄ from Alexandria", "solid ZnAl₂O₄ from the Materials Project"]}, "unpaired_electrons": {"+1": null, "0": 1, "-1": 0}}, "ground_state": {"method": "r²SCAN", "program": "our DFT code", "energy_above_hull_meV_per_atom": 81, "magnetic_order": "none"}, "notes_on_the_results": {"notes": ["Aligned by the mean electrostatic potential, HSE06's valence-band top lies 0.96 eV below r²SCAN's, and its conduction-band bottom 0.30 eV above r²SCAN's, whose gap is 2.42 eV with the supercell's settings. Unless it is said below, a deep level stays put while those edges move, so its depth changes by that edge's shift.", "The formation energies and levels are from single points in our DFT code with r²SCAN, at the same k-point, on the structures that VASP relaxed: the perfect cell's and the defect's at charges of +1 and −1, and also as the trapped hole distorts it. The elements' energies are our DFT code's too, as the chemical potentials are. The structures, the spins, the orbitals that decide which states count and the relaxation that follows a capture are VASP's. So are r²SCAN's own gap and band edges above, and the energy by which the perfect crystal traps a carrier, which therefore compares only roughly with the energies here.", "The level (+1/0) isn't settled, since if the localised hole comes out too deep, it comes out too near the valence band. At the level (0/−1) the hole is localised on and around one O (one with 1 Al, 1 Ge and 2 Zn neighbours). Its energy is taken from the orbital that it empties, in the distorted cell with that orbital filled, since r²SCAN would spread it out, and moves with the valence-band top from r²SCAN to HSE06. In our tests holes that spread this far over their neighbours came out 0.2 to 0.3 eV too deep in a cell of the usual size.", "At a charge of −1, it has 6 O at 1.88 to 1.96 Å, where Ge had 6 O at 1.87 to 1.95 Å. At a charge of +1, it has 6 O at 1.78 to 1.99 Å, where Ge had 6 O at 1.87 to 1.95 Å, and lies 0.3 Å off the site, and one O atom has moved 1.0 Å off its site, and two O have formed a bond of 1.54 Å. At a charge of 0 the defect has the localised hole. 27% of its orbital is on one O, with 25% on one Zn and 26% in all on three more O nearby. The first O's bond to Ge, of 1.84 Å, lengthens by 0.07 Å, its 2 bonds to Zn, of 1.96 to 2.22 Å, change by between −0.18 and +0.05 Å, and its bond to Al, of 1.96 Å, lengthens by 0.08 Å.", "These energies put the crystal 81 meV per atom above its competing phases of other formulas, so it is taken as level with them, which narrows the chemical potentials' range or fixes them.", "The following capture's numbers are only for information, and aren't settled, since the carrier is loosely trapped, and in GaN such a one's emission came out 0.8 eV too low. At a charge of 0 the defect can capture an electron from the conduction-band bottom, which frees 2.97 eV. The atoms then move, by 1.7 amu^½ Å in mass-weighted distance, and give 0.69 eV to phonons, so the emission peaks at 2.28 eV. Of that relaxation, 0.32 eV is the correction for the cell's size, mostly for the ions' polarisation beyond it. The motion and its forces are only those within the cell. By the forces that set off that motion, the phonons' mean energy is 66 meV, and so the Huang–Rhys factor is 10. That makes the band 0.50 eV wide at half its height in the cold, and 0.54 eV at 300 K. The two states' parabolas cross 1.9 eV up, which is the classical barrier to capture without light. Any error in HSE06's gap passes into these energies.", "By this method a hole also traps itself in the perfect crystal, by perhaps 0.29 eV, so no more than the rest of its depth binds it to the defect.", "O₂ is taken as no richer than at 1000 K and 1 bar, and all else is at 0 K. With the Fermi level less than 1.17 eV below the conduction-band bottom its energy is below zero, so it would form until it had pushed the Fermi level back. No growth is in equilibrium with so unstable a crystal. Its own atoms' chemical potentials are on average 0.08 eV higher than those that are used, and one element's may be many times that, which would shift the formation energies, but not the levels.", "With two or more holes, this defect may have a lower structure than the search found, since two O atoms can then bond, and not every pair was tried. So the values that this is likeliest to change aren't given, and the others are for the structures that were found.", "The remaining notes are on the crystal's structure and ground state.", "Another structure of this formula, one from the Materials Project in space group R-3, lies 65 meV per atom below the crystal."]}, "run_times": {"this_property": ["Our DFT code, r²SCAN single point, 5 runs: from 5 s (10 atoms, 98 k-points) to 20 s (80 atoms, 1 k-point) on 4 vCPUs (Intel Xeon), summing to 80 s.", "Our DFT code, HSE06 single point (10 atoms, 98 k-points): 15 s on 16 vCPUs (AMD EPYC).", "Our DFT code, r²SCAN single point with band energies (10 atoms, 6×6×6 k-mesh, bands at 4 k-points): 7 s on 4 vCPUs (AMD EPYC).", "Our DFT code, r²SCAN DFPT Γ-point phonons, permittivity and Born charges with their ground state (10 atoms, 162 k-points, further k-points of its own for the field's response): 2.2 min on 4 vCPUs (AMD EPYC 7R43).", "pydefect, finite-size charge corrections, 15 runs: 2 to 3 s each on 4 vCPUs, summing to 33 s.", "Our DFT code, r²SCAN single point with band energies (10 atoms, 6×6×6 k-mesh, bands at 18 k-points): 7 s on 4 vCPUs (Intel Xeon).", "Its runs, timed or not, include those on the perfect crystal, and any on an element, but not those behind its hull of competing phases."]}}